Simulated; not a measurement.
{"property": "hyperfine couplings of a paramagnetic defect, as ESR and ENDOR would see them", "host": "monoclinic HfO₂", "formula": "HfO2", "defect": "an interstitial O next to an interstitial O", "symbol": "O_i–O_i", "charge": 1, "spin_S": "1/2", "method": "Every coupling is calculated by DFT, and not measured, in the plane-wave PAW program VASP 6.6.1 (a patched build), with the tensors as in Szász, Hornos, Marsman and Gali (Phys. Rev. B 88, 075202). Each is under its method's name: the screened hybrid HSE06; DD-PBE0, an unscreened hybrid with a share of 1/ε∞ = 0.22 of exact exchange (with ε∞ from r²SCAN in our DFT code); the meta-GGA r²SCAN; or the GGA PBEsol. With less exact exchange a trapped carrier tends to spread further. The cell has 144 sites, on r²SCAN's lattice from our DFT code, with the Γ point alone, a cutoff of 400 eV and the PAW files Hf_sv and O. The starting structure and the spin came from an earlier search over sites, shapes and spins, in r²SCAN and HSE06 in our DFT code. HSE06 relaxed it at that spin, aiming at forces under 0.05 eV/Å. Each method was then made self-consistent at that one structure and spin, from HSE06's orbitals. The contact term includes VASP's perturbative term for the core's polarisation at O, which VASP finds with a GGA's potential in every method. It leaves out the frozen core's polarisation at Hf. No quadrupole coupling is given for Hf, as the field gradient there depends too much on the PAW file or on spin–orbit coupling. The calculation is scalar-relativistic, with no spin–orbit coupling, and so has no g shift and no orbital term. It has no vibrations either. Nuclear spins, moments and abundances are from EasySpin's table, after Stone (IAEA INDC(NDS)-0658 and 0650).", "lab_check": "For nuclei other than transition-metal guests' own, the method passed its check against 73 measured couplings of 45 centres: HSE06's median error in a coupling's size was 7%, with 65 within 30%. DD-PBE0's was 7%, r²SCAN's 10% and PBEsol's 19%. HSE06's median error in 16 measured quadrupole couplings' sizes was 8%, and 58 of 71 centres had the point group of their source's model. Signs weren't checked, and many of the measured values were read from abstracts or from others' tables. Another 8 measured centres have no finished calculation.", "known_error": "In tests in HSE06 on a few centres, the largest coupling of the atom with the most spin changed by up to 7% in a cell twice as large (5 centres, in SiC, AlN, Si₃N₄ and HfO₂), by up to 3% with a higher cutoff and finer grids (9 centres), and by under 1% when relaxed further (10). In the first two of those tests, weaker couplings changed by up to 11% and 6%. All of those were at the Γ point. For five more centres in smaller cells of InGaZnO₄, In₂O₃ and ZnO, three of them at a mean-value point, the higher cutoff and finer grids changed none by over 4%. In narrower gaps the spin reaches further, and the errors are larger: for Se⁺ in Si, in PBEsol, 512 sites on a mesh changed the nearest Si's coupling by about 20%, and a weaker one by over a factor of two. Each PAW file was tested on a few small radicals or free ions, against all-electron X2C in PySCF in the same functional, with the coupling's operator by our own code. Each isotope below has VASP's error in a for the worst test with s-like spin, and for the worst with pure p or d spin, whose a comes from polarisation alone, where there was such a test. Those errors are percentages of the all-electron HSE06 value, and a positive one lies on the side away from zero. With p or d spin, much of r²SCAN's and PBEsol's difference from HSE06 in a is this error in the core's treatment, so b and the atoms' spins compare the functionals more fairly. The field gradients weren't tested in that way. Quadrupole couplings of B, Zn, Ga, Ge and In may be somewhat off. Searching 61 defects again, with three times the random moves, found a lower state at 7 of their 183 stable charges (4%).", "definitions": "Couplings are for H = S·A·I, with the state's whole spin S, and include the sign of the isotope's magnetic moment. The isotropic part a is the contact term. The axial part b is half of the dipolar principal value of largest size, so an axial tensor has a + 2b along its axis and a − b across it. At g = 2, 28.0 MHz splits a line by 1 mT. Vzz is the electric field gradient's principal value of largest size, and η is |Vxx − Vyy|/|Vzz|. In the methods other than HSE06, b and Vzz are from the principal values whose axes lie nearest to HSE06's. An atom's spin is the net spin, in electrons, of all the space that is nearer to it than to any other atom, so a vacancy's is shared among its neighbours. The parts by angular momentum are those within its PAW sphere, which misses much of a diffuse orbital and can take in some of a neighbour's. Places are in Å from the defect's middle. They and the axes are in the Cartesian frame of the primitive cell below. A small v is a vacancy.", "structure_in_HSE06": {"in_words": "One O lies between the sites, with 1 O at 1.37 Å and 3 Hf at 2.21 to 2.82 Å. One O lies 0.77 Å from a 3-fold site of O, with 1 O at 1.46 Å and 3 Hf at 2.11 to 2.37 Å. Those two atoms are 3.79 Å apart.", "atoms_as_element_x_y_z_spin": ["O 0.27 0.72 -0.79 0.00", "O 0.10 -2.62 1.02 0.57", "O 0.32 -1.38 0.47 0.13", "O -0.37 1.90 -0.22 0.00", "Hf -1.42 -0.09 0.19 0.00", "O 0.08 -3.97 -0.72 0.18", "Hf 1.80 -2.85 -0.37 -0.01", "O 0.04 -1.92 3.16 0.11", "Hf 1.72 2.49 -0.27 0.00", "Hf -0.76 2.03 -2.48 0.00", "O -0.47 -4.71 2.07 0.00", "Hf -1.60 -3.13 2.75 0.00", "O 0.46 0.60 -3.31 0.00", "O -2.33 -1.62 1.36 0.00", "O 2.83 0.91 -1.51 0.00", "O -2.33 0.93 -1.48 0.00", "O 2.72 -1.68 1.31 0.00", "O 0.96 3.07 -2.15 0.00", "Hf 1.30 -0.48 2.41 0.00", "O 2.32 0.98 1.12 0.00", "O 2.42 -4.25 1.09 0.00", "O -0.46 0.50 1.99 0.01"]}, "spin_on_all_atoms_by_element": {"HSE06": {"Hf": -0.02, "O": 1.02}, "DD-PBE0": {"Hf": -0.02, "O": 1.02}, "r²SCAN": {"Hf": -0.02, "O": 1.02}, "PBEsol": {"Hf": -0.01, "O": 1.01}}, "isotopes": {"¹⁷O": {"I": "5/2", "γ/2π_MHz/T": -5.774, "Q_barn": -0.0256, "natural_abundance_percent": 0.038, "tests_on_radicals": {"with s-like spin": {"all_electron_a_in_HSE06_MHz": -275, "VASP's_error_percent": {"HSE06": 3, "r²SCAN": 15, "PBEsol": 6}}, "with pure p spin": {"all_electron_a_in_HSE06_MHz": -58.8, "VASP's_error_percent": {"HSE06": 5, "r²SCAN": 69, "PBEsol": 19}}, "VASP's_error_in_b_in_HSE06_percent": 2}}, "¹⁷⁷Hf": {"I": "7/2", "γ/2π_MHz/T": 1.728, "Q_barn": 3.37, "natural_abundance_percent": 18.6, "tests_on_radicals": {"with pure d spin": "none", "with s-like spin": {"all_electron_a_in_HSE06_MHz": 511, "VASP's_error_percent": {"HSE06": 10, "r²SCAN": 10, "PBEsol": 12}}, "VASP's_error_in_b_in_HSE06_percent": -7}}}, "about_the_shells": "No symmetry was imposed on the runs. The approximate point group has those of the crystal's operations that keep the nearby atoms within 0.07 Å (0.2 Å in a flexible network, if its bonds match), and the main spins and their couplings within 15%, in HSE06 or on a mesh if one was run. Spins and tensors are averaged over it, since the supercell and its k-point often have less symmetry than the defect. Where they split like nuclei by more than that, the group found is too low. A shell is the nuclei of one element that lie about as far from the defect's middle and whose principal values match within about 5% of the largest, by symmetry or by chance. Its values are their mean, and its place, neighbours and axis are those of one of them. Only the defect's own atoms, those with the most spin and the most strongly coupled are given, and none that lies nearly as close to the defect's image in the next cell. The values are for one frozen structure, whose spin can be gathered on fewer atoms than ESR finds. A real centre that hops or tunnels between like distortions shows their average, and one on another of the host's sites may differ.", "approximate_point_group": "C1", "shells": [{"nucleus": "¹⁷O", "count": 1, "role": "the defect's own and the one with the most spin in HSE06", "place_Å": "0.10 -2.62 1.02", "neighbours": "1 O at 1.37 Å and 3 Hf at 2.21 to 2.82 Å", "spin_on_each_atom": {"HSE06": 0.57, "DD-PBE0": 0.56, "r²SCAN": 0.517, "PBEsol": 0.47}, "spin_in_its_sphere_in_HSE06": {"s": 0.009, "p": 0.52}, "isotropic_a_MHz": {"HSE06": -46.9, "DD-PBE0": -42.7, "r²SCAN": -70.7, "PBEsol": -21.9}, "core's_part_of_a_in_HSE06_MHz": 91.6, "axial_b_MHz": {"HSE06": -106, "DD-PBE0": -104, "r²SCAN": -96.8, "PBEsol": -85.8}, "principal_values_in_HSE06_MHz": [-259, 59.7, 58.4], "axis_of_b_in_HSE06": "0.24 0.36 0.90", "quadrupole_coupling_eQVzz/h_MHz": {"HSE06": 14.3, "DD-PBE0": 14.1, "r²SCAN": 13.4, "PBEsol": 12.2}, "η_in_HSE06": 0.93}, {"nucleus": "¹⁷O", "count": 1, "role": "the defect's own", "place_Å": "0.27 0.72 -0.79", "from_the_nearest_atom_with_the_most_spin_Å": 3.79, "neighbours": "1 O at 1.46 Å and 3 Hf at 2.11 to 2.37 Å", "spin_on_each_atom": {"HSE06": -0.001, "DD-PBE0": -0.001, "r²SCAN": -0.001, "PBEsol": -0.001}, "spin_in_its_sphere_in_HSE06": {"p": -0.001}, "isotropic_a_MHz": {"HSE06": 0.74, "DD-PBE0": 0.71, "r²SCAN": 0.69, "PBEsol": 0.41}, "core's_part_of_a_in_HSE06_MHz": -0.12, "axial_b_MHz": {"HSE06": -0.16, "DD-PBE0": -0.16, "r²SCAN": -0.16, "PBEsol": -0.14}, "principal_values_in_HSE06_MHz": [1.06, 0.76, 0.42], "quadrupole_coupling_eQVzz/h_MHz": {"HSE06": -17.7, "DD-PBE0": -17.6, "r²SCAN": -17.5, "PBEsol": -16.6}, "η_in_HSE06": 0.2}, {"nucleus": "¹⁷O", "count": 1, "role": "the defect's own", "place_Å": "-0.37 1.90 -0.22", "from_the_nearest_atom_with_the_most_spin_Å": 4.71, "neighbours": "1 O at 1.46 Å and 3 Hf at 2.17 to 2.29 Å", "spin_on_each_atom": {"HSE06": 0.0, "DD-PBE0": 0.0, "r²SCAN": 0.0, "PBEsol": 0.0}, "isotropic_a_MHz": {"HSE06": 0.08, "DD-PBE0": 0.09, "r²SCAN": 0.1, "PBEsol": 0.08}, "core's_part_of_a_in_HSE06_MHz": -0.03, "axial_b_MHz": {"HSE06": -0.07, "DD-PBE0": -0.07, "r²SCAN": -0.1, "PBEsol": -0.1}, "principal_values_in_HSE06_MHz": [0.19, 0.12, -0.06], "axis_of_b_in_HSE06": "0.11 0.78 0.62", "quadrupole_coupling_eQVzz/h_MHz": {"HSE06": -17.8, "DD-PBE0": -17.8, "r²SCAN": -17.7, "PBEsol": -16.7}, "η_in_HSE06": 0.17}, {"nucleus": "¹⁷O", "count": 1, "place_Å": "0.08 -3.97 -0.72", "from_the_nearest_atom_with_the_most_spin_Å": 2.2, "neighbours": "3 Hf at 2.07 to 2.13 Å and 1 O at 2.20 Å", "spin_on_each_atom": {"HSE06": 0.177, "DD-PBE0": 0.18, "r²SCAN": 0.189, "PBEsol": 0.189}, "spin_in_its_sphere_in_HSE06": {"s": 0.005, "p": 0.156}, "isotropic_a_MHz": {"HSE06": -33.1, "DD-PBE0": -31.4, "r²SCAN": -39.3, "PBEsol": -22.4}, "core's_part_of_a_in_HSE06_MHz": 25.9, "axial_b_MHz": {"HSE06": -30.5, "DD-PBE0": -30.7, "r²SCAN": -31.9, "PBEsol": -30.3}, "principal_values_in_HSE06_MHz": [-94.1, -2.74, -2.39], "axis_of_b_in_HSE06": "-0.19 0.63 0.75", "quadrupole_coupling_eQVzz/h_MHz": {"HSE06": -1.68, "DD-PBE0": -1.73, "r²SCAN": -1.88, "PBEsol": -1.88}, "η_in_HSE06": 0.74}, {"nucleus": "¹⁷O", "count": 1, "place_Å": "0.32 -1.38 0.47", "from_the_nearest_atom_with_the_most_spin_Å": 1.37, "neighbours": "1 O at 1.37 Å and 3 Hf at 2.18 to 2.35 Å", "spin_on_each_atom": {"HSE06": 0.131, "DD-PBE0": 0.132, "r²SCAN": 0.131, "PBEsol": 0.134}, "spin_in_its_sphere_in_HSE06": {"s": 0.003, "p": 0.106}, "isotropic_a_MHz": {"HSE06": -17.2, "DD-PBE0": -16.0, "r²SCAN": -22.0, "PBEsol": -8.74}, "core's_part_of_a_in_HSE06_MHz": 19.5, "axial_b_MHz": {"HSE06": -27.5, "DD-PBE0": -27.3, "r²SCAN": -26.3, "PBEsol": -25.1}, "principal_values_in_HSE06_MHz": [-72.2, 13.2, 7.28], "axis_of_b_in_HSE06": "0.25 0.39 0.89", "quadrupole_coupling_eQVzz/h_MHz": {"HSE06": -15.7, "DD-PBE0": -15.6, "r²SCAN": -15.4, "PBEsol": -14.4}, "η_in_HSE06": 0.22}, {"nucleus": "¹⁷O", "count": 1, "place_Å": "0.04 -1.92 3.16", "from_the_nearest_atom_with_the_most_spin_Å": 2.25, "neighbours": "3 Hf at 2.05 to 2.11 Å and 1 O at 2.25 Å", "spin_on_each_atom": {"HSE06": 0.11, "DD-PBE0": 0.112, "r²SCAN": 0.124, "PBEsol": 0.127}, "spin_in_its_sphere_in_HSE06": {"s": 0.004, "p": 0.099}, "isotropic_a_MHz": {"HSE06": -25.4, "DD-PBE0": -24.3, "r²SCAN": -29.5, "PBEsol": -18.8}, "core's_part_of_a_in_HSE06_MHz": 16.3, "axial_b_MHz": {"HSE06": -19.3, "DD-PBE0": -19.5, "r²SCAN": -21.1, "PBEsol": -20.5}, "principal_values_in_HSE06_MHz": [-64.1, -6.25, -5.87], "axis_of_b_in_HSE06": "-0.23 0.40 0.89", "quadrupole_coupling_eQVzz/h_MHz": {"HSE06": 1.19, "DD-PBE0": 1.18, "r²SCAN": 1.2, "PBEsol": 1.18}, "η_in_HSE06": 0.2}, {"nucleus": "¹⁷⁷Hf", "count": 1, "place_Å": "1.80 -2.85 -0.37", "from_the_nearest_atom_with_the_most_spin_Å": 2.21, "neighbours": "8 O at 2.08 to 2.26 Å", "spin_on_each_atom": {"HSE06": -0.011, "DD-PBE0": -0.01, "r²SCAN": -0.01, "PBEsol": -0.008}, "spin_in_its_sphere_in_HSE06": {"p": -0.001, "d": -0.011}, "isotropic_a_MHz": {"HSE06": -14.4, "DD-PBE0": -13.9, "r²SCAN": -13.5, "PBEsol": -10.8}, "axial_b_MHz": {"HSE06": -0.5, "DD-PBE0": -0.48, "r²SCAN": -0.45, "PBEsol": -0.33}, "principal_values_in_HSE06_MHz": [-15.4, -14.3, -13.5], "axis_of_b_in_HSE06": "0.89 0.05 -0.45"}, {"nucleus": "¹⁷⁷Hf", "count": 1, "place_Å": "1.30 -0.48 2.41", "from_the_nearest_atom_with_the_most_spin_Å": 2.82, "neighbours": "8 O at 2.04 to 2.82 Å", "spin_on_each_atom": {"HSE06": -0.002, "DD-PBE0": -0.001, "r²SCAN": 0.0, "PBEsol": 0.003}, "spin_in_its_sphere_in_HSE06": {"p": 0.001, "d": -0.003}, "isotropic_a_MHz": {"HSE06": 5.39, "DD-PBE0": 5.62, "r²SCAN": 6.09, "PBEsol": 6.71}, "axial_b_MHz": {"HSE06": 2.1, "DD-PBE0": 2.17, "r²SCAN": 2.27, "PBEsol": 2.71}, "principal_values_in_HSE06_MHz": [9.59, 3.71, 2.86], "axis_of_b_in_HSE06": "0.35 0.49 0.80"}], "agreement_between_methods": {"about": "Each is against HSE06. The overlap is 1 − Σ|s − s′|/Σ(|s| + |s′|) over all atoms, and is 1 where their spins are the same. The counts and the mean are over the shells above that have a principal value of 5 MHz or more in HSE06, and the mean is of the changes' sizes, in the principal value whose axis lies nearest to that of HSE06's largest. DD-PBE0 has nearly HSE06's share of exact exchange in this host, so their agreement is little test.", "DD-PBE0": {"overlap_of_the_atoms'_spins": 0.99, "shells_with_the_same_sign_of_a": "6 of 6", "same_strongest_shell": true, "mean_change_in_the_largest_principal_value_percent": 3}, "r²SCAN": {"overlap_of_the_atoms'_spins": 0.95, "shells_with_the_same_sign_of_a": "6 of 6", "same_strongest_shell": true, "mean_change_in_the_largest_principal_value_percent": 7}, "PBEsol": {"overlap_of_the_atoms'_spins": 0.91, "shells_with_the_same_sign_of_a": "6 of 6", "same_strongest_shell": true, "mean_change_in_the_largest_principal_value_percent": 19}}, "host_crystal": {"space_group": "P2_1/c", "primitive_cell_Å": ["5.1136 0.0000 -0.0068", "0.0000 5.1816 0.0000", "-0.8647 0.0000 5.2237"], "supercell_matrix": [[-1, 2, -1], [1, 2, 1], [2, -1, -1]], "nearest_image_Å": 12.4}, "run_times": ["a rough start in PBEsol or PBEsol+U, an HSE06 relaxation, and the couplings in HSE06 and then in the three other methods, in VASP (146 atoms): 8,274 s on 16 vCPUs (AMD EPYC)."]}